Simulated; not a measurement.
{"formula": "Y3Au3Bi4", "space_group": "I-43d", "property": "point defect", "of": {"defect": "interstitial Bi"}, "method": {"name": "HSE06 supercell at one k-point, with the atoms held where r²SCAN+rVV10 left them after a search in PBEsol, and corrected for its size", "program": "VASP 6.6.1, with our DFT code for the band gap and the permittivities, our DFT code for the step to the valence-band top, and pydefect 0.10.1 for the correction", "known_error": "This sort of defect wasn't checked systematically, but donors' levels deeper than 0.1 eV were 0.3 eV from measured ones on average, and anion vacancies' 0.5 eV. Any check of this hybrid's levels against measurement, here or in the notes, used r²SCAN's step from the supercell's highest filled level to the valence-band top. None was repeated with the hybrid's own step, which is used here. That step is calculated in our DFT code, and is taken to be the same in VASP."}, "notes": ["Charges from +5 to −3 were calculated, in a supercell of 60 atoms whose images lie 10.1 Å apart. There, at one mean-value k-point, away from Γ, VASP relaxed 31 defect structures with PBEsol, and then, with r²SCAN+rVV10, the best at each charge that the defect held. A relaxation stops, often at its first step in the second functional, once it is predicted to gain under 4 meV more in the first or 8 meV in the second, and that gain is counted. One that runs out of steps may have up to 50 meV left. The size correction (after Kumagai and Oba) uses a static permittivity of 38.", "Each charge's spin was chosen at a k-point that splits degenerate levels, and in PBEsol unless another came close there, so a higher one may be the true one. Only its likeliest places were calculated, so a lower one may have been missed. Only the nearest neighbours are listed, so longer bonds may be left out.", "The remaining notes are on the crystal's structure and ground state.", "Without spin–orbit coupling, the gap in r²SCAN+rVV10 of a compound of Pb, Bi or Po can be far wider than the real one, as it is in PbTe and Bi₂Te₃.", "With spin–orbit coupling a gap in r²SCAN+rVV10 is usually too narrow, so it needn't be nearer the real one than the gap without."], "caution": "Some of these results are doubtful; see the notes after them.", "values": {"host_band_gap_eV": 0.74, "stable_charges": [3, 2, 1, 0], "transition_levels": [{"charges": "+3/+2", "above_valence_band_eV": 0.28, "below_conduction_band_eV": 0.46}, {"charges": "+2/+1", "above_valence_band_eV": 0.29, "below_conduction_band_eV": 0.45}, {"charges": "+1/0", "above_valence_band_eV": 0.74, "below_conduction_band_eV": 0.0, "kind": "shallow donor"}]}, "structure": {"cell": {"a": 10.061}, "sites": [["Y", "12a", 0.375, 0, 0.25], ["Au", "12b", 0.875, 0, 0.25], ["Bi", "16c", 0.0904, 0.0904, 0.0904]], "relaxed_in": "r²SCAN+rVV10", "starting_structure": "a calculated one from the Alexandria database"}, "ground_state": {"method": "r²SCAN+rVV10", "program": "our DFT code", "energy_above_hull_meV_per_atom": 0, "magnetic_order": "none"}, "notes_on_the_results": {"notes": ["VASP then ran HSE06 on seven of the defect's structures and on the perfect cell, with the atoms held. Those are the states that were stable in r²SCAN or might become so, and the hybrid hasn't tested any other charge. The valence-band top is the perfect cell's highest level, moved by HSE06's own step from its k-point to the true top, and the gap of 0.7 eV is HSE06's by our DFT code. These values leave out spin–orbit coupling, which narrows the ground state's gap by 0.18 eV. The step from the perfect cell's highest filled level to the valence-band top is 0.18 eV, by two HSE06 runs in our DFT code on r²SCAN+rVV10's structures: the perfect supercell at its one k-point, and the crystal's own cell on a k-mesh. Having only one k-point shifts that level, usually downwards through the exact exchange, and counting the step from it cancels that error.", "As the Fermi level rises through the gap, the defect's charge goes from +3 to +2, then +1, then 0. (+3/+2) lies 0.28 eV above the valence-band top and 0.46 eV below the conduction-band bottom. (+2/+1) lies 0.29 eV above the valence-band top and 0.45 eV below the conduction-band bottom. (+1/0) is shallow: no deeper state of its electron was found, and a hydrogen-like model with a calculated band mass of 0.19 free-electron masses binds it by under 0.01 eV. No negative state was found to be stable in the gap (though the crossing (+1/−1) lies only 0.07 eV inside the conduction band).", "At a charge of +1, it has 3 Au at 2.90 to 2.93 Å, 3 Y at 3.06 to 3.10 Å and 2 Bi at 3.06 to 3.23 Å, and one Bi atom has moved 1.3 Å away from it. At a charge of +2, with one unpaired electron, it has 3 Y at 3.04 to 3.13 Å, 6 Au at 3.09 to 3.68 Å and 4 Bi at 3.22 to 3.57 Å, and one Bi atom has moved 1.7 Å away from it. At a charge of +3, it has 4 Au at 2.95 to 3.55 Å, 3 Y at 2.99 to 3.27 Å and 3 Bi at 3.20 to 3.45 Å, and one Bi atom has moved 1.6 Å away from it.", "That near the valence-band top, and at so high a charge, (+3/+2) and (+2/+1) may not lie in the gap at all, given the error of the correction for the cell's size.", "A shallow level's depth isn't the hybrid's own, since the model takes its mass and permittivity from the study in r²SCAN. The charge +2 is stable by only 0.01 eV, which is within this method's error, so it may not be stable at all.", "The remaining notes are on the crystal's structure and ground state.", "The ground state's band edges weren't searched for again with spin–orbit coupling, so its gap with that may be too wide."]}, "run_times": {"this_property": ["Our DFT code, r²SCAN single point, 2 runs (20 atoms): 17 s (3×3×3 k-mesh) and 31 s (5×5×5 k-mesh) on 4 vCPUs (AMD EPYC).", "Our DFT code, r²SCAN single point with band energies, 3 runs (20 atoms, 4×4×4 k-mesh): from 13 s (bands at 20 k-points) to 18 s (bands at 19 k-points) on 16 vCPUs (AMD EPYC), summing to 47 s.", "Our DFT code, r²SCAN single point with band energies (20 atoms, 32 k-points, bands at 4 k-points): 23 s on 4 vCPUs (AMD EPYC).", "Our DFT code, HSE06 single point with band energies (20 atoms, 3×3×3 k-mesh, bands at 3 k-points): 2.8 min on 16 vCPUs (AMD EPYC).", "Our DFT code, r²SCAN DFPT Γ-point phonons, permittivity and Born charges with their ground state (20 atoms, 5×5×5 k-mesh, further k-points of its own for the field's response): 4.3 min on 16 vCPUs (AMD EPYC).", "pydefect, finite-size charge corrections, 43 runs: 2 to 3 s each on 4 vCPUs (AMD EPYC), summing to 1.8 min.", "Our DFT code, HSE06 single point of the perfect supercell for the step to the valence-band top (60 atoms, 1 k-point): 16 s on 16 vCPUs (Intel Xeon).", "Our DFT code, HSE06 single point with band edges for the step to the valence-band top (20 atoms, 64 k-points): 46 s on 16 vCPUs (Intel Xeon).", "Its runs, timed or not, include those on the perfect crystal, and the semilocal search for the defect's structures."]}}